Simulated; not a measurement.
{"formula": "Ca2Zn7F18", "space_group": "P-1", "property": "orbital make-up of the electronic states", "method": {"name": "r²SCAN, with Löwdin's projections of the states", "program": "our DFT code", "known_error": "In our tests on 61 crystals, our DFT code and VASP agreed within 0.05 eV on a centre and 1 point on a share nine times in ten, but another choice of orbitals often changes a share by 10 to 60% of itself, and typically moves a centre by 0.1 eV, or by 0.3 for an early metal's d and 0.7 for a metal's p."}, "notes": ["Our DFT code projects the states on free atoms' orbitals, made orthogonal by Löwdin's method, and our own script averages over energy, so counts and shares are approximate.", "A shell's centre is the mean energy of the middle 80% of its filled states, over all its element's atoms, and its marks are the means around their 10% and 90% points. Its count includes its share of the bonds, so a formally empty shell has one too.", "What a shell has below the lowest energy that is counted, as in the 2s bands of N, O and F, is left out, so its count can be short.", "In our tests against measurement (in arXiv:1505.05245 and arXiv:2007.11150), r²SCAN put the d states of Zn and Cd 1.6 to 3.2 eV too high.", "Energies are from the valence-band top, and states are counted down to −12 eV, or −17 for Zn 3d. A shell may have gaps between its marks, so its centre is a mean and needn't be a level. Weight in a distant band can pull a mark far out, and the centre too.", "The shares of the highest filled and the lowest empty state are means over any states that are degenerate with them. Those within 0.3 eV can differ, since a flatter band nearby can outweigh that state.", "The empty d shell of Ca is projected on for the shares, and not for the counts.", "The d shell of Ca is wide enough to take in part of the neighbours' states, so its weight in the filled states can be too high.", "The remaining notes are on the crystal's structure and ground state.", "The gap of a halide in r²SCAN is typically 25 to 35% too narrow, by our tests."], "caution": "Some of these results are doubtful; see the notes after them.", "structure": {"cell": {"a": 6.643, "b": 7.16, "c": 7.447, "alpha": 92.78, "beta": 96.27, "gamma": 112.72}, "sites": [["Ca", "2i", 0.3408, 0.7614, 0.1357], ["Zn", "1a", 0, 0, 0], ["Zn", "2i", 0.1992, 0.3765, 0.7249], ["Zn", "2i", 0.205, 0.8619, 0.6663], ["Zn", "2i", 0.3818, 0.2947, 0.3711], ["F", "2i", 0.027, 0.2653, 0.9229], ["F", "2i", 0.0754, 0.1341, 0.2616], ["F", "2i", 0.105, 0.7522, 0.4151], ["F", "2i", 0.2019, 0.6428, 0.8272], ["F", "2i", 0.3042, 0.165, 0.619], ["F", "2i", 0.3114, 0.5161, 0.503], ["F", "2i", 0.3123, 0.0368, 0.951], ["F", "2i", 0.4597, 0.4955, 0.1791], ["F", "2i", 0.4712, 0.0694, 0.3131]], "relaxed_in": "r²SCAN", "starting_structure": "a guess, made by putting other elements into another crystal's structure, and relaxing or resizing it with learned potentials"}, "values": {"filled_shells": {"Zn 3d": {"electrons_per_atom": 10.0, "centre_eV": -2.86, "lower_mark_eV": -4.6, "upper_mark_eV": -0.7}, "F 2p": {"electrons_per_atom": 5.8, "centre_eV": -2.55, "lower_mark_eV": -4.7, "upper_mark_eV": -0.6}}, "shares_within_0.3_eV_of_the_valence_band_top_percent": {"F 2p": 60, "Zn 3d": 39, "the rest": 1}, "shares_within_0.3_eV_of_the_conduction_band_bottom_percent": {"F 2p": 5, "the rest": 94}, "shares_of_the_highest_filled_state_percent": {"F 2p": 60, "Zn 3d": 39, "the rest": 1}, "shares_of_the_lowest_empty_state_percent": {"F 2p": 4, "the rest": 96}}, "ground_state": {"method": "r²SCAN", "program": "our DFT code", "energy_above_hull_meV_per_atom": 61, "magnetic_order": "none"}, "notes_on_the_results": {"notes": ["The rest of the states lies in shells that aren't named, such as most elements' outer s, or in no orbital, as between the atoms. At the conduction-band bottom it is so large that the named shells are a poor description. Most metals' empty p shells aren't projected on, so their neighbours' counts and shares take in part of that weight."]}, "run_times": {"this_property": ["Our DFT code, r²SCAN single point with density of states, 2 runs (27 atoms, 4×4×4 k-mesh, 648-point k-mesh for the density of states): 78 s to 1.7 min each on 16 vCPUs (AMD EPYC).", "Of these, the runs added for the analysis of the shells (methods run: r²SCAN) used 21 vCPU-minutes.", "Of these, the runs added for the analysis of the band edges (methods run: r²SCAN) used 28 vCPU-minutes.", "A calculation may also rest on runs that weren't added for it."]}}